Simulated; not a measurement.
{"formula": "Sr2Ca8Mg", "space_group": "C2/m", "property": "orbital make-up of the electronic states", "method": {"name": "r²SCAN, with Löwdin's projections of the states", "program": "our DFT code", "known_error": "In our tests on 61 crystals, our DFT code and VASP agreed within 0.05 eV on a centre and 1 point on a share nine times in ten, but another choice of orbitals often changes a share by 10 to 60% of itself, and typically moves a centre by 0.1 eV, or by 0.3 for an early metal's d and 0.7 for a metal's p."}, "notes": ["Our DFT code projects the states on free atoms' orbitals, made orthogonal by Löwdin's method, and our own script averages over energy, so counts and shares are approximate.", "Densities of states are of both spins, and are converged to about 5%, except beside narrow peaks and in dips. Those at the Fermi level are averaged over about 0.1 eV, so beside a steep edge they take in its tail.", "The rest of the states lies in shells that aren't named, such as most elements' outer s, or in no orbital, as between the atoms. Most metals' empty p shells aren't projected on, so their neighbours' counts and shares take in part of that weight.", "The empty d shells of Sr and Ca are projected on for the shares, and not for the counts.", "The d shells of Sr and Ca are wide enough to take in part of the neighbours' states, so their weight at the Fermi level can be too high."], "caution": "The crystal's structure or ground state is in some doubt; see the notes after the results.", "structure": {"cell": {"a": 20.458, "b": 6.126, "c": 7.598, "beta": 94.01}, "sites": [["Sr", "4i", 0.2761, 0, 0.3472], ["Ca", "4i", 0.0845, 0, 0.417], ["Ca", "4i", 0.1607, 0, 0.8993], ["Ca", "4i", 0.3545, 0, 0.8301], ["Ca", "4i", 0.4649, 0, 0.2525], ["Mg", "2a", 0, 0, 0]], "relaxed_in": "r²SCAN", "starting_structure": "a calculated one from the Alexandria database"}, "values": {"mean_states_per_eV_per_atom_in_ranges_from_the_fermi_level": {"−1.5 to 0 eV": 0.77, "−0.3 to 0 eV": 0.95, "0 to 0.3 eV": 0.97, "0 to 1.5 eV": 1.34}, "shares_at_the_fermi_level_percent": {"Ca 3d": 51, "Sr 4d": 18, "the rest": 31}}, "ground_state": {"method": "r²SCAN", "program": "our DFT code", "energy_above_hull_meV_per_atom": 46, "magnetic_order": "ferromagnetic", "kind_of_order_is_decided_in_this_method": false}, "notes_on_the_results": {"notes": ["This analysis names no shell of its elements.", "Within 1.5 eV of the Fermi level the density of states, per eV and atom and averaged over about 0.1 eV, is highest (1.69) at +0.55 eV. Within 1.5 eV of the Fermi level it is lowest (0.54) at the lower end of that range.", "The remaining notes are on the crystal's structure and ground state.", "The magnetic order is undecided, since the lowest states are too close to rank with confidence. DFT often gives a metal weak moments that the real one lacks, so this one's may not be real."]}, "run_times": {"this_property": ["Our DFT code, r²SCAN single point with density of states, 2 runs (11 atoms, 180 k-points, 1,089-point k-mesh for the density of states, spin-polarised): 3.4 to 4.0 min each on 16 vCPUs (AMD EPYC)."]}}